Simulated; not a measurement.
{"formula": "C6H10N4O8S2Zn", "space_group": "P-1", "property": "electric field gradients and quadrupole couplings", "method": {"name": "r²SCAN+rVV10", "program": "dft", "known_error": "In our tests on 74 crystals, 83 quadrupole couplings of various elements lay typically 10% from the measured ones, and within 25% four times in five, though small ones can be far off."}, "notes": ["The gradients are for atoms at rest. Vzz is the tensor's principal value of largest size. A coupling is the size of eQVzz/h, for the isotope's tabulated quadrupole moment Q (Stone, IAEA, INDC(NDS)-0833, 2021). A site's number counts its element's sites in the structure's order.", "Our tests had no ²H, and no ¹⁴N in a molecule. Where water or a CH₃, NH₃ or NH₄ group turns, a measured coupling is an average, and can be far smaller.", "The remaining notes are on the crystal's structure and ground state.", "The gap in r²SCAN+rVV10 is typically 20 to 30% too narrow, by our tests."], "caution": "Some of these results are doubtful; see the notes after them.", "values": {"sites": {"Zn": {"Vzz_1e21_V_per_m2": 3.88, "asymmetry": 0.86, "isotope": "67Zn", "quadrupole_coupling_size_MHz": 11.5, "highest_NQR_line_MHz": 3.1}, "C1": {"Vzz_1e21_V_per_m2": -2.37, "asymmetry": 0.8}, "C2": {"Vzz_1e21_V_per_m2": 0.91, "asymmetry": 0.85}, "C3": {"Vzz_1e21_V_per_m2": -2.63, "asymmetry": 0.42}, "O1": {"Vzz_1e21_V_per_m2": -12.7, "asymmetry": 0.85, "isotope": "17O", "quadrupole_coupling_size_MHz": 7.85, "highest_NQR_line_MHz": 2.13}, "O2": {"Vzz_1e21_V_per_m2": 12.6, "asymmetry": 0.09, "isotope": "17O", "quadrupole_coupling_size_MHz": 7.8, "highest_NQR_line_MHz": 2.34}, "O3": {"Vzz_1e21_V_per_m2": 12.9, "asymmetry": 0.07, "isotope": "17O", "quadrupole_coupling_size_MHz": 7.97, "highest_NQR_line_MHz": 2.39}, "O4": {"Vzz_1e21_V_per_m2": 12.6, "asymmetry": 0.14, "isotope": "17O", "quadrupole_coupling_size_MHz": 7.83, "highest_NQR_line_MHz": 2.34}, "N1": {"Vzz_1e21_V_per_m2": 7.75, "asymmetry": 0.64, "Vzz_axis": "at 56° to its shortest bond (to C)", "isotope": "14N", "quadrupole_coupling_size_MHz": 3.83, "highest_NQR_line_MHz": 3.49}, "N2": {"Vzz_1e21_V_per_m2": 5.81, "asymmetry": 0.9, "Vzz_axis": "towards a neighbouring N", "isotope": "14N", "quadrupole_coupling_size_MHz": 2.87, "highest_NQR_line_MHz": 2.8}, "H1": {"Vzz_1e21_V_per_m2": 3.82, "asymmetry": 0.08, "isotope": "2H", "quadrupole_coupling_size_MHz": 0.264, "highest_NQR_line_MHz": 0.203}, "H2": {"Vzz_1e21_V_per_m2": 2.91, "asymmetry": 0.06, "isotope": "2H", "quadrupole_coupling_size_MHz": 0.201, "highest_NQR_line_MHz": 0.154}, "H3": {"Vzz_1e21_V_per_m2": 3.27, "asymmetry": 0.11, "isotope": "2H", "quadrupole_coupling_size_MHz": 0.226, "highest_NQR_line_MHz": 0.176}, "H4": {"Vzz_1e21_V_per_m2": 2.96, "asymmetry": 0.18, "isotope": "2H", "quadrupole_coupling_size_MHz": 0.205, "highest_NQR_line_MHz": 0.163}, "H5": {"Vzz_1e21_V_per_m2": 2.85, "asymmetry": 0.08, "isotope": "2H", "quadrupole_coupling_size_MHz": 0.197, "highest_NQR_line_MHz": 0.151}, "S": {"Vzz_1e21_V_per_m2": 0.89, "asymmetry": 0.57, "isotope": "33S", "quadrupole_coupling_size_MHz": 1.5, "highest_NQR_line_MHz": 0.79}}}, "structure": {"cell": {"a": 7.04, "b": 7.286, "c": 7.344, "alpha": 61.26, "beta": 67.01, "gamma": 71.6}, "sites": [["Zn", "1a", 0, 0, 0], ["C", "2i", 0.1872, 0.8226, 0.6466], ["C", "2i", 0.2852, 0.8785, 0.4246], ["C", "2i", 0.3196, 0.085, 0.341], ["O", "2i", 0.0502, 0.3111, 0.8734], ["O", "2i", 0.194, 0.5762, 0.4044], ["O", "2i", 0.2922, 0.8866, 0.0702], ["O", "2i", 0.444, 0.3674, 0.7607], ["N", "2i", 0.1631, 0.9837, 0.6958], ["N", "2i", 0.2461, 0.1402, 0.5082], ["H", "2i", -0.0037, 0.3979, 0.7488], ["H", "2i", 0.1323, 0.6773, 0.7713], ["H", "2i", 0.198, 0.3256, 0.827], ["H", "2i", 0.2405, 0.2861, 0.4995], ["H", "2i", 0.3901, 0.1909, 0.1781], ["S", "2i", 0.338, 0.7318, 0.2756]], "relaxed_in": "r²SCAN+rVV10", "starting_structure": "a measured one from the Crystallography Open Database"}, "ground_state": {"method": "r²SCAN+rVV10", "program": "dft", "energy_above_hull_meV_per_atom": 205, "magnetic_order": "none"}, "notes_on_the_results": {"notes": ["By Löwdin's projections, N1's p orbital along the axis of Vzz holds 1.01 electrons, and the two across it 1.43 each on average; N2's p orbital along the axis of Vzz holds 1.08 electrons, and the two across it 1.39 each on average. These counts move charge from anions to cations, so they compare only between sites with like neighbours, and to about 0.03 electron. In our tests such counts followed large changes of a gradient, but not always those of about 10%.", "Where the asymmetry is near 1, Vzz's sign and axis say little."]}, "run_times": {"this_property": ["r²SCAN+rVV10 single point with electric field gradients (31 atoms, 150 k-points): 15 s on 16 vCPUs (AMD EPYC).", "r²SCAN+rVV10 single point (31 atoms, 150 k-points): 23 s on 16 vCPUs (AMD EPYC).", "Together these used 10 vCPU-minutes."]}}